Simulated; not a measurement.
{"formula": "FeCo3Ga4", "space_group": "P4/mmm", "property": "surface energy and work function", "of": {"face": "(0 0 1)", "terminations": ["Fe, with Ga at 1.64 Å beneath it as cut", "Ga, with Co at 1.49 Å, Ga at 2.96 Å, Co at 4.43 Å, Ga at 5.91 Å and Co at 7.38 Å beneath it as cut"]}, "method": {"name": "r²SCAN on a slab", "program": "dft", "known_error": "In our r²SCAN tests on four faces of Fe and Ni, work functions were 0.25 to 1.0 eV too low, and Fe's mean surface energy matched measurement; other magnets' are untested."}, "notes": ["The surface stress is rough: in our test on one face of a metal, it went from 0.8 to 1.9 N/m with the mesh and the thickness.", "The moments are sizes, for each element's outermost atoms, however deep those lie. Each is within a sphere whose radius is about 0.4 of its atom's shortest bond, so a change in that bond at the face changes the value by that alone.", "The cut breaks 50.8 Fe–Ga (2.57 Å) bonds per nm², for the two new faces together.", "The slab's two sides differ, so its energy and stress are their means, and any pair of numbers is in the order of the terminations.", "The slab is bare and stoichiometric. A learned potential (PET-OMat) chose its cut and starting positions, from which r²SCAN relaxed it, with its middle held. A reconstruction may have been missed, and no other thickness was tried.", "The remaining notes are on the crystal's structure and ground state.", "r²SCAN puts the magnetic metals Cr, Fe and Co too low in energy beside many of their compounds, so one that has been made can seem unstable, most of all where that element is among its competing phases.", "r²SCAN can give a metal moments that are too large, or that the real one lacks, and can choose the wrong order."], "caution": "Some of these results are doubtful; see the notes after them.", "values": {"mean_surface_energy_J_per_m2": 2.18, "work_function_eV": [4.32, 4.12], "mean_tensile_surface_stress_averaged_over_directions_N_per_m": 0.6, "outer_atoms_move_out_from_slab_middle_A": [{"Fe": 0.02}, {"Ga": -0.06}], "moment_within_spheres_of_topmost_atoms_μB": [{"Fe": 3.06, "Co": 0.87}, {"Fe": 3.06, "Co": {"least": 0.65, "greatest": 1.02}}], "their_moment_within_spheres_in_the_crystal_μB": [{"Fe": 2.37, "Co": 0.8}, {"Fe": 2.37, "Co": 0.8}]}, "structure": {"cell": {"a": 2.806, "c": 12.143}, "sites": [["Fe", "1a", 0, 0, 0], ["Co", "1b", 0, 0, 0.5], ["Co", "2g", 0, 0, 0.2577], ["Ga", "2h", 0.5, 0.5, 0.1349], ["Ga", "2h", 0.5, 0.5, 0.3783]], "relaxed_in": "r²SCAN", "starting_structure": "a calculated one from the Alexandria database", "slab": {"atoms": 16, "thickness_A": 12.1, "surface_cell": {"a": 3.97, "b": 3.97, "gamma": 90.0}}}, "ground_state": {"method": "r²SCAN", "program": "dft", "energy_above_hull_meV_per_atom": 81, "magnetic_order": "ferrimagnetic", "kind_of_order_is_decided_in_this_method": false}, "notes_on_the_results": {"notes": ["Those differ slightly, which adds to the error of any difference between the runs, and can by itself fail a check.", "The slab was started in the crystal's magnetic order, and no other was tried, but the spins of some Co atoms near a face turned over.", "Another cut of this face gives 2.0 J/m², as the mean of its two sides.", "Another cut of this face gives 2.07 J/m²."]}, "run_times": {"this_property": ["The learned potential PET-OMat, first guess at the structure, which DFT may not use (16 atoms): 9 s on 4 vCPUs (AMD EPYC).", "The learned potential PET-OMat, screening and relaxations of candidate slabs, 3 runs (at most 96 atoms): from 33 s (1 face) to 2.5 min (11 faces) on 16 vCPUs (AMD EPYC), summing to 4.0 min.", "r²SCAN relaxation in a fixed cell, 4 runs (spin-polarised, cell with vacuum): from 1.9 min (32 atoms, 50 k-points, 5 steps) to 11 min (64 atoms, 21 k-points, 12 steps) on 16 vCPUs (AMD EPYC), summing to 18 min.", "r²SCAN single point, 9 runs (spin-polarised): from 43 s (16 atoms, 1,176 k-points) to 4.4 min (64 atoms, 50 k-points, cell with vacuum) on 16 vCPUs (AMD EPYC), summing to 18 min.", "r²SCAN relaxation in a fixed cell, with its SCF unconverged (16 atoms, 100 k-points, spin-polarised, cell with vacuum, 4 steps): 11 min on 16 vCPUs (AMD EPYC).", "r²SCAN relaxation in a fixed cell (16 atoms, 100 k-points, spin-polarised, cell with vacuum, 4 steps): 9.2 min on 16 vCPUs (AMD EPYC).", "r²SCAN single point (16 atoms, 196 k-points, spin-polarised, cell with vacuum): 2.4 min on 16 vCPUs (AMD EPYC).", "Together these used 17 vCPU-hours.", "These runs were for 5 cuts of its faces together."]}}